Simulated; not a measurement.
{"material": "amorphous Dy₀.₈Mg₀.₂O₁.₄ on GaN", "family": "amorphous insulators on GaN and silicon carbide", "design": {"channel": "GaN", "host": "Dy", "guest": "Mg", "share": 0.2, "nitrogen": 0}, "what": "one periodic stack of amorphous Dy₀.₈Mg₀.₂O₁.₄ and GaN(0001), with two interfaces", "formula": "Dy36Ga120Mg9H18N120O72", "method": "Quenched from the melt with the learned potential PET-MAD, and partly relaxed in r²SCAN (our DFT code) with the channel's inner planes held. The barriers use this stack's line-up, HSE06 edges for the channel, and dielectric-dependent PBE0 edges for the vibrating glass. The channel is two mirrored halves, whose backs are capped with hydrogen and face each other across a gap.", "check_against_measurements": {"summary": "Barriers for holes were compared with 18 photoemission values from three groups, mostly of simple oxides on GaN. A change of insulator within one group's values was 0.63 eV off, against 1.03 eV for predicting no change, but among the metal oxides alone it was hardly better than predicting no change. Barriers for electrons failed the same check (1.6 eV off, no better than no change), and oxynitrides, the interface's own dipole and the other properties are unchecked.", "properties": {"barrier for holes": {"bar": "missed, with an error in a change of 0.63 eV, where 0.5 was allowed and predicting no change gives 1.03", "least_change_taken_as_resolved": "0.65 eV"}}, "failed": {"barrier for electrons": "an error in a change of 1.63 eV, against a bar of 0.50 and 1.60 for predicting no change"}}, "caveats": ["The learned potential treated Dy as Y. DFT has Dy with its 4f shell in the core, so the edges leave out any 4f levels.", "The hybrid's gaps of these glasses can miss those of real films by about 2 eV either way. Silica's is 9.9 eV against a measured 8.9 (Afanas'ev and Stesmans, 2000), and MgO's barriers on GaN are 2.3 eV for holes and 0.1 for electrons, against a measured 1.2 and 2.8 (Supardan and colleagues, 2019)."], "caution": "Some of these results are doubtful; see the notes after them.", "quench_ps": 13.8, "barriers_ev": {"electrons": 1.28, "holes": 0.99}, "r2scan_gap_at_one_k_point_ev": 2.236, "largest_force_left_ev_angstrom": 0.087, "structure_from_learned_potential": {"lattice_angstrom": [[9.567, 5.524, 0.0], [-9.567, 5.524, 0.0], [0.0, 0.0, 46.53]], "sites_fractional": [["Ga", 0.9902, 0.491, 0.6045], ["Ga", 0.1672, 0.8292, 0.6059], ["Ga", 0.9976, 0.9976, 0.6022], ["Ga", 0.1676, 0.3359, 0.6055], ["Ga", 0.3276, 0.663, 0.6041], ["Ga", 0.3325, 0.1663, 0.5958], ["Ga", 0.4949, 0.5002, 0.6039], ["Ga", 0.6648, 0.8329, 0.5958], ["Ga", 0.5024, 0.0021, 0.6051], ["Ga", 0.6632, 0.334, 0.6022], ["Ga", 0.8372, 0.6694, 0.6038], ["Ga", 0.8344, 0.1657, 0.6038], ["N", 0.16, 0.6617, 0.5903], ["N", 0.3335, 0.9978, 0.5902], ["N", 0.1652, 0.1675, 0.5893], ["N", 0.331, 0.4996, 0.5893], ["N", 0.4966, 0.8332, 0.5896], ["N", 0.4965, 0.3359, 0.5881], ["N", 0.6661, 0.6653, 0.5895], ["N", 0.8321, 0.9991, 0.588], ["N", 0.6671, 0.1669, 0.5897], ["N", 0.8288, 0.5007, 0.5888], ["N", 0.0039, 0.8335, 0.5895], ["N", 0.0006, 0.3297, 0.5895], ["Ga", 0.1649, 0.6655, 0.5482], ["Ga", 0.333, 0.9975, 0.5471], ["Ga", 0.1652, 0.1677, 0.5467], ["Ga", 0.3325, 0.4996, 0.5477], ["Ga", 0.4976, 0.8331, 0.5468], ["Ga", 0.5013, 0.3353, 0.5462], ["Ga", 0.667, 0.6648, 0.5468], ["Ga", 0.8345, 0.0017, 0.5461], ["Ga", 0.6671, 0.1666, 0.5477], ["Ga", 0.8336, 0.5003, 0.5474], ["Ga", 0.001, 0.8328, 0.5477], ["Ga", 0.0005, 0.3334, 0.5478], ["N", 0.0, 0.5, 0.5334], ["N", 0.1667, 0.8333, 0.5334], ["N", 0.0, 0.0, 0.5334], ["N", 0.1667, 0.3333, 0.5334], ["N", 0.3333, 0.6667, 0.5334], ["N", 0.3333, 0.1667, 0.5334], ["N", 0.5, 0.5, 0.5334], ["N", 0.6667, 0.8333, 0.5334], ["N", 0.5, 0.0, 0.5334], ["N", 0.6667, 0.3333, 0.5334], ["N", 0.8333, 0.6667, 0.5334], ["N", 0.8333, 0.1667, 0.5334], ["Ga", 0.0, 0.5, 0.4914], ["Ga", 0.1667, 0.8333, 0.4914], ["Ga", 0.0, 0.0, 0.4914], ["Ga", 0.1667, 0.3333, 0.4914], ["Ga", 0.3333, 0.6667, 0.4914], ["Ga", 0.3333, 0.1667, 0.4914], ["Ga", 0.5, 0.5, 0.4914], ["Ga", 0.6667, 0.8333, 0.4914], ["Ga", 0.5, 0.0, 0.4914], ["Ga", 0.6667, 0.3333, 0.4914], ["Ga", 0.8333, 0.6667, 0.4914], ["Ga", 0.8333, 0.1667, 0.4914], ["N", 0.1667, 0.6667, 0.4776], ["N", 0.3333, 1.0, 0.4776], ["N", 0.1667, 0.1667, 0.4776], ["N", 0.3333, 0.5, 0.4776], ["N", 0.5, 0.8333, 0.4776], ["N", 0.5, 0.3333, 0.4776], ["N", 0.6667, 0.6667, 0.4776], ["N", 0.8333, 1.0, 0.4776], ["N", 0.6667, 0.1667, 0.4776], ["N", 0.8333, 0.5, 0.4776], ["N", 0.0, 0.8333, 0.4776], ["N", 1.0, 0.3333, 0.4776], ["Ga", 0.1667, 0.6667, 0.4355], ["Ga", 0.3333, 1.0, 0.4355], ["Ga", 0.1667, 0.1667, 0.4355], ["Ga", 0.3333, 0.5, 0.4355], ["Ga", 0.5, 0.8333, 0.4355], ["Ga", 0.5, 0.3333, 0.4355], ["Ga", 0.6667, 0.6667, 0.4355], ["Ga", 0.8333, 1.0, 0.4355], ["Ga", 0.6667, 0.1667, 0.4355], ["Ga", 0.8333, 0.5, 0.4355], ["Ga", 0.0, 0.8333, 0.4355], ["Ga", 1.0, 0.3333, 0.4355], ["N", 0.0, 0.5, 0.4218], ["N", 0.1667, 0.8333, 0.4218], ["N", 0.0, 0.0, 0.4218], ["N", 0.1667, 0.3333, 0.4218], ["N", 0.3333, 0.6667, 0.4218], ["N", 0.3333, 0.1667, 0.4218], ["N", 0.5, 0.5, 0.4218], ["N", 0.6667, 0.8333, 0.4218], ["N", 0.5, 0.0, 0.4218], ["N", 0.6667, 0.3333, 0.4218], ["N", 0.8333, 0.6667, 0.4218], ["N", 0.8333, 0.1667, 0.4218], ["Ga", 0.0, 0.5, 0.3797], ["Ga", 0.1667, 0.8333, 0.3797], ["Ga", 0.0, 0.0, 0.3797], ["Ga", 0.1667, 0.3333, 0.3797], ["Ga", 0.3333, 0.6667, 0.3797], ["Ga", 0.3333, 0.1667, 0.3797], ["Ga", 0.5, 0.5, 0.3797], ["Ga", 0.6667, 0.8333, 0.3797], ["Ga", 0.5, 0.0, 0.3797], ["Ga", 0.6667, 0.3333, 0.3797], ["Ga", 0.8333, 0.6667, 0.3797], ["Ga", 0.8333, 0.1667, 0.3797], ["N", 0.1667, 0.6667, 0.366], ["N", 0.3333, 1.0, 0.366], ["N", 0.1667, 0.1667, 0.366], ["N", 0.3333, 0.5, 0.366], ["N", 0.5, 0.8333, 0.366], ["N", 0.5, 0.3333, 0.366], ["N", 0.6667, 0.6667, 0.366], ["N", 0.8333, 1.0, 0.366], ["N", 0.6667, 0.1667, 0.366], ["N", 0.8333, 0.5, 0.366], ["N", 0.0, 0.8333, 0.366], ["N", 1.0, 0.3333, 0.366], ["H", 0.3333, 1.0, 0.3441], ["H", 0.1667, 0.1667, 0.3441], ["H", 0.3333, 0.5, 0.3441], ["H", 0.5, 0.8333, 0.3441], ["H", 0.6667, 0.6667, 0.3441], ["H", 0.6667, 0.1667, 0.3441], ["H", 0.8333, 0.5, 0.3441], ["H", 0.0, 0.8333, 0.3441], ["H", 1.0, 0.3333, 0.3441], ["Ga", 0.992, 0.4971, 0.9989], ["Ga", 0.1653, 0.8267, 0.0024], ["Ga", 0.9991, 0.9984, 0.9995], ["Ga", 0.1724, 0.352, 0.0008], ["Ga", 0.3433, 0.6749, 0.0003], ["Ga", 0.3209, 0.1603, 0.0005], ["Ga", 0.5071, 0.4955, 0.0007], ["Ga", 0.6643, 0.8404, 0.0006], ["Ga", 0.4975, 0.0116, 0.9982], ["Ga", 0.67, 0.3327, 0.9984], ["Ga", 0.8329, 0.6721, 0.0007], ["Ga", 0.8435, 0.1654, 0.9982], ["N", 0.1662, 0.6575, 0.0136], ["N", 0.3283, 0.9991, 0.0145], ["N", 0.1614, 0.1739, 0.0131], ["N", 0.3452, 0.5085, 0.0141], ["N", 0.5002, 0.8447, 0.014], ["N", 0.4984, 0.3233, 0.0134], ["N", 0.6652, 0.6707, 0.0138], ["N", 0.8357, 0.9996, 0.0142], ["N", 0.6742, 0.169, 0.0121], ["N", 0.8303, 0.5025, 0.0133], ["N", 0.0012, 0.8348, 0.0145], ["N", 0.9998, 0.3377, 0.014], ["Ga", 0.1664, 0.6643, 0.0557], ["Ga", 0.3336, 0.0001, 0.056], ["Ga", 0.1656, 0.1675, 0.0555], ["Ga", 0.3352, 0.5014, 0.056], ["Ga", 0.5001, 0.8353, 0.0557], ["Ga", 0.5001, 0.3315, 0.0556], ["Ga", 0.6664, 0.6675, 0.0557], ["Ga", 0.8339, 0.0004, 0.0558], ["Ga", 0.668, 0.1668, 0.0547], ["Ga", 0.833, 0.4999, 0.0555], ["Ga", 0.0, 0.8339, 0.0561], ["Ga", 0.9995, 0.3337, 0.0556], ["N", 0.0, 0.5, 0.0696], ["N", 0.1667, 0.8333, 0.0696], ["N", 0.0, 0.0, 0.0696], ["N", 0.1667, 0.3333, 0.0696], ["N", 0.3333, 0.6667, 0.0696], ["N", 0.3333, 0.1667, 0.0696], ["N", 0.5, 0.5, 0.0696], ["N", 0.6667, 0.8333, 0.0696], ["N", 0.5, 0.0, 0.0696], ["N", 0.6667, 0.3333, 0.0696], ["N", 0.8333, 0.6667, 0.0696], ["N", 0.8333, 0.1667, 0.0696], ["Ga", 0.0, 0.5, 0.1116], ["Ga", 0.1667, 0.8333, 0.1116], ["Ga", 0.0, 0.0, 0.1116], ["Ga", 0.1667, 0.3333, 0.1116], ["Ga", 0.3333, 0.6667, 0.1116], ["Ga", 0.3333, 0.1667, 0.1116], ["Ga", 0.5, 0.5, 0.1116], ["Ga", 0.6667, 0.8333, 0.1116], ["Ga", 0.5, 0.0, 0.1116], ["Ga", 0.6667, 0.3333, 0.1116], ["Ga", 0.8333, 0.6667, 0.1116], ["Ga", 0.8333, 0.1667, 0.1116], ["N", 0.1667, 0.6667, 0.1254], ["N", 0.3333, 1.0, 0.1254], ["N", 0.1667, 0.1667, 0.1254], ["N", 0.3333, 0.5, 0.1254], ["N", 0.5, 0.8333, 0.1254], ["N", 0.5, 0.3333, 0.1254], ["N", 0.6667, 0.6667, 0.1254], ["N", 0.8333, 1.0, 0.1254], ["N", 0.6667, 0.1667, 0.1254], ["N", 0.8333, 0.5, 0.1254], ["N", 0.0, 0.8333, 0.1254], ["N", 1.0, 0.3333, 0.1254], ["Ga", 0.1667, 0.6667, 0.1675], ["Ga", 0.3333, 1.0, 0.1675], ["Ga", 0.1667, 0.1667, 0.1675], ["Ga", 0.3333, 0.5, 0.1675], ["Ga", 0.5, 0.8333, 0.1675], ["Ga", 0.5, 0.3333, 0.1675], ["Ga", 0.6667, 0.6667, 0.1675], ["Ga", 0.8333, 1.0, 0.1675], ["Ga", 0.6667, 0.1667, 0.1675], ["Ga", 0.8333, 0.5, 0.1675], ["Ga", 0.0, 0.8333, 0.1675], ["Ga", 1.0, 0.3333, 0.1675], ["N", 0.0, 0.5, 0.1812], ["N", 0.1667, 0.8333, 0.1812], ["N", 0.0, 0.0, 0.1812], ["N", 0.1667, 0.3333, 0.1812], ["N", 0.3333, 0.6667, 0.1812], ["N", 0.3333, 0.1667, 0.1812], ["N", 0.5, 0.5, 0.1812], ["N", 0.6667, 0.8333, 0.1812], ["N", 0.5, 0.0, 0.1812], ["N", 0.6667, 0.3333, 0.1812], ["N", 0.8333, 0.6667, 0.1812], ["N", 0.8333, 0.1667, 0.1812], ["Ga", 0.0, 0.5, 0.2233], ["Ga", 0.1667, 0.8333, 0.2233], ["Ga", 0.0, 0.0, 0.2233], ["Ga", 0.1667, 0.3333, 0.2233], ["Ga", 0.3333, 0.6667, 0.2233], ["Ga", 0.3333, 0.1667, 0.2233], ["Ga", 0.5, 0.5, 0.2233], ["Ga", 0.6667, 0.8333, 0.2233], ["Ga", 0.5, 0.0, 0.2233], ["Ga", 0.6667, 0.3333, 0.2233], ["Ga", 0.8333, 0.6667, 0.2233], ["Ga", 0.8333, 0.1667, 0.2233], ["N", 0.1667, 0.6667, 0.237], ["N", 0.3333, 1.0, 0.237], ["N", 0.1667, 0.1667, 0.237], ["N", 0.3333, 0.5, 0.237], ["N", 0.5, 0.8333, 0.237], ["N", 0.5, 0.3333, 0.237], ["N", 0.6667, 0.6667, 0.237], ["N", 0.8333, 1.0, 0.237], ["N", 0.6667, 0.1667, 0.237], ["N", 0.8333, 0.5, 0.237], ["N", 0.0, 0.8333, 0.237], ["N", 1.0, 0.3333, 0.237], ["H", 0.3333, 1.0, 0.2589], ["H", 0.1667, 0.1667, 0.2589], ["H", 0.3333, 0.5, 0.2589], ["H", 0.5, 0.8333, 0.2589], ["H", 0.6667, 0.6667, 0.2589], ["H", 0.6667, 0.1667, 0.2589], ["H", 0.8333, 0.5, 0.2589], ["H", 0.0, 0.8333, 0.2589], ["H", 1.0, 0.3333, 0.2589], ["O", 0.522, 0.6159, 0.7641], ["O", 0.7114, 0.4794, 0.7606], ["Dy", 0.2202, 0.1319, 0.7295], ["O", 0.3854, 0.3493, 0.7933], ["Dy", 0.0602, 0.3627, 0.8737], ["O", 0.4835, 0.7387, 0.6935], ["O", 0.5833, 0.6903, 0.909], ["Dy", 0.7508, 0.065, 0.8773], ["O", 0.9343, 0.278, 0.7028], ["O", 0.6871, 0.1616, 0.7703], ["Dy", 0.7985, 0.8241, 0.9367], ["O", 0.3865, 0.9851, 0.7921], ["O", 0.9592, 0.4841, 0.9572], ["O", 0.7309, 0.6892, 0.8178], ["Dy", 0.1403, 0.2537, 0.8058], ["O", 0.1767, 0.3344, 0.6451], ["O", 0.6401, 0.5779, 0.7092], ["Mg", 0.8022, 0.5592, 0.7235], ["O", 0.8122, 0.9076, 0.8652], ["Dy", 0.6294, 0.7627, 0.7258], ["Dy", 0.4579, 0.0122, 0.7426], ["O", 0.2366, 0.3678, 0.8468], ["O", 0.0257, 0.8237, 0.8457], ["Mg", 0.1387, 0.5682, 0.796], ["Dy", 0.8089, 0.2267, 0.812], ["O", 0.0199, 0.1654, 0.8981], ["Dy", 0.7248, 0.3649, 0.8697], ["O", 0.8272, 0.2734, 0.8984], ["O", 0.9674, 0.6988, 0.7026], ["Dy", 0.117, 0.3998, 0.7347], ["O", 0.3434, 0.6504, 0.8052], ["O", 0.1959, 0.4073, 0.9619], ["O", 0.7469, 0.3986, 0.6941], ["O", 0.0258, 0.362, 0.7917], ["Dy", 0.1102, 0.7308, 0.7409], ["O", 0.6876, 0.3372, 0.9573], ["O", 0.8237, 0.6794, 0.9613], ["Dy", 0.3456, 0.5213, 0.6737], ["O", 0.5273, 0.2455, 0.8935], ["O", 0.1214, 0.9355, 0.7595], ["Dy", 0.685, 0.1926, 0.6647], ["O", 0.1044, 0.1962, 0.7577], ["O", 0.6193, 0.3181, 0.6403], ["O", 0.3352, 0.3337, 0.9165], ["Dy", 0.4078, 0.5327, 0.9365], ["O", 0.3264, 0.1228, 0.8374], ["Dy", 0.1682, 0.622, 0.9409], ["O", 0.0795, 0.0476, 0.6948], ["O", 0.9505, 0.4963, 0.735], ["Dy", 0.4847, 0.8791, 0.8166], ["O", 0.9328, 0.4401, 0.6411], ["Dy", 0.0397, 0.0051, 0.8711], ["Mg", 0.9825, 0.9932, 0.7661], ["Dy", 0.4841, 0.2176, 0.8012], ["O", 0.4852, 0.0398, 0.9592], ["O", 0.5189, 0.4622, 0.962], ["O", 0.6648, 0.871, 0.9616], ["Dy", 0.4744, 0.255, 0.939], ["O", 0.9293, 0.1918, 0.8442], ["O", 0.1859, 0.5464, 0.6964], ["Dy", 0.6899, 0.6753, 0.8709], ["O", 0.3744, 0.7025, 0.9595], ["O", 0.7169, 0.9844, 0.8078], ["O", 0.4369, 0.202, 0.7493], ["Dy", 0.1067, 0.2045, 0.9408], ["O", 0.3269, 0.8336, 0.8502], ["O", 0.5076, 0.0031, 0.6444], ["O", 0.2415, 0.0641, 0.8952], ["O", 0.5327, 0.936, 0.9004], ["Dy", 0.3639, 0.2976, 0.8719], ["O", 0.1809, 0.8338, 0.6457], ["Dy", 0.1538, 0.9295, 0.9344], ["O", 0.6087, 0.1004, 0.7074], ["Mg", 0.8281, 0.2861, 0.941], ["O", 0.2053, 0.6052, 0.7552], ["O", 0.1515, 0.7859, 0.9643], ["O", 0.0502, 0.6873, 0.7915], ["Mg", 0.711, 0.9966, 0.767], ["O", 0.0195, 0.0179, 0.809], ["Dy", 0.3676, 0.8335, 0.6733], ["O", 0.7087, 0.3614, 0.8191], ["Dy", 0.9883, 0.5102, 0.6832], ["O", 0.2043, 0.7784, 0.907], ["Dy", 0.0245, 0.8593, 0.6686], ["O", 0.2756, 0.1363, 0.9609], ["O", 0.4977, 0.5084, 0.6432], ["Dy", 0.4053, 0.0267, 0.8751], ["O", 0.305, 0.3698, 0.7165], ["Dy", 0.8214, 0.5712, 0.8002], ["O", 0.3282, 0.6652, 0.6427], ["O", 0.997, 0.9834, 0.9589], ["Dy", 0.3954, 0.7272, 0.8813], ["Dy", 0.0255, 0.6892, 0.8774], ["O", 0.9888, 0.9983, 0.6407], ["O", 0.233, 0.5354, 0.9033], ["Dy", 0.4838, 0.5602, 0.8153], ["Dy", 0.4956, 0.4279, 0.7453], ["O", 0.5535, 0.4649, 0.8533], ["Mg", 0.3902, 0.6785, 0.7648], ["O", 0.5315, 0.7285, 0.8485], ["O", 0.617, 0.1098, 0.848], ["Mg", 0.8103, 0.5268, 0.9406], ["O", 0.8031, 0.5564, 0.8969], ["O", 0.8424, 0.68, 0.6434], ["O", 0.2849, 0.8871, 0.7138], ["O", 0.9675, 0.4904, 0.8555], ["Dy", 0.1637, 0.913, 0.8078], ["Dy", 0.7702, 0.287, 0.7318], ["Mg", 0.5204, 0.8986, 0.9431], ["O", 0.5243, 0.8641, 0.7563], ["O", 0.8243, 0.1368, 0.6427], ["O", 0.8109, 0.9254, 0.7468], ["Dy", 0.0061, 0.1687, 0.6687], ["Dy", 0.6699, 0.5075, 0.6648], ["O", 0.9666, 0.8442, 0.9051], ["Mg", 0.8179, 0.8969, 0.8224], ["O", 0.8957, 0.1792, 0.9599]]}, "structure_after_r2scan": {"lattice_angstrom": [[9.567, 5.524, 0.0], [-9.567, 5.524, 0.0], [0.0, 0.0, 46.53]], "sites_fractional": [["Ga", 0.9889, 0.4902, 0.605], ["Ga", 0.1677, 0.8295, 0.6058], ["Ga", 0.9978, 0.997, 0.6026], ["Ga", 0.1672, 0.335, 0.6056], ["Ga", 0.3262, 0.6616, 0.6046], ["Ga", 0.333, 0.1664, 0.5963], ["Ga", 0.4946, 0.4997, 0.6041], ["Ga", 0.6647, 0.8327, 0.5964], ["Ga", 0.5026, 0.0019, 0.6051], ["Ga", 0.6632, 0.3333, 0.6026], ["Ga", 0.8372, 0.6696, 0.6038], ["Ga", 0.8346, 0.1651, 0.6042], ["N", 0.1594, 0.6612, 0.5904], ["N", 0.3342, 0.9982, 0.5901], ["N", 0.1654, 0.1672, 0.5894], ["N", 0.3307, 0.4991, 0.5895], ["N", 0.496, 0.832, 0.5898], ["N", 0.4969, 0.3356, 0.5882], ["N", 0.666, 0.6654, 0.5896], ["N", 0.8323, 0.9987, 0.5882], ["N", 0.6676, 0.1668, 0.5897], ["N", 0.8284, 0.5005, 0.5889], ["N", 0.0042, 0.8335, 0.5895], ["N", 0.0005, 0.3298, 0.5897], ["Ga", 0.1646, 0.6652, 0.5484], ["Ga", 0.3331, 0.9977, 0.5473], ["Ga", 0.1652, 0.1678, 0.547], ["Ga", 0.3324, 0.4996, 0.5479], ["Ga", 0.4975, 0.8329, 0.5472], ["Ga", 0.5012, 0.3352, 0.5465], ["Ga", 0.667, 0.6649, 0.547], ["Ga", 0.8344, 0.0016, 0.5465], ["Ga", 0.6673, 0.1668, 0.5479], ["Ga", 0.8335, 0.5004, 0.5476], ["Ga", 0.001, 0.8328, 0.5478], ["Ga", 0.0005, 0.3335, 0.5481], ["N", 0.0, 0.5, 0.5334], ["N", 0.1667, 0.8333, 0.5334], ["N", 0.0, 0.0, 0.5334], ["N", 0.1667, 0.3333, 0.5334], ["N", 0.3333, 0.6667, 0.5334], ["N", 0.3333, 0.1667, 0.5334], ["N", 0.5, 0.5, 0.5334], ["N", 0.6667, 0.8333, 0.5334], ["N", 0.5, 0.0, 0.5334], ["N", 0.6667, 0.3333, 0.5334], ["N", 0.8333, 0.6667, 0.5334], ["N", 0.8333, 0.1667, 0.5334], ["Ga", 0.0, 0.5, 0.4914], ["Ga", 0.1667, 0.8333, 0.4914], ["Ga", 0.0, 0.0, 0.4914], ["Ga", 0.1667, 0.3333, 0.4914], ["Ga", 0.3333, 0.6667, 0.4914], ["Ga", 0.3333, 0.1667, 0.4914], ["Ga", 0.5, 0.5, 0.4914], ["Ga", 0.6667, 0.8333, 0.4914], ["Ga", 0.5, 0.0, 0.4914], ["Ga", 0.6667, 0.3333, 0.4914], ["Ga", 0.8333, 0.6667, 0.4914], ["Ga", 0.8333, 0.1667, 0.4914], ["N", 0.1667, 0.6667, 0.4776], ["N", 0.3333, 1.0, 0.4776], ["N", 0.1667, 0.1667, 0.4776], ["N", 0.3333, 0.5, 0.4776], ["N", 0.5, 0.8333, 0.4776], ["N", 0.5, 0.3333, 0.4776], ["N", 0.6667, 0.6667, 0.4776], ["N", 0.8333, 1.0, 0.4776], ["N", 0.6667, 0.1667, 0.4776], ["N", 0.8333, 0.5, 0.4776], ["N", 0.0, 0.8333, 0.4776], ["N", 1.0, 0.3333, 0.4776], ["Ga", 0.1667, 0.6667, 0.4355], ["Ga", 0.3333, 1.0, 0.4355], ["Ga", 0.1667, 0.1667, 0.4355], ["Ga", 0.3333, 0.5, 0.4355], ["Ga", 0.5, 0.8333, 0.4355], ["Ga", 0.5, 0.3333, 0.4355], ["Ga", 0.6667, 0.6667, 0.4355], ["Ga", 0.8333, 1.0, 0.4355], ["Ga", 0.6667, 0.1667, 0.4355], ["Ga", 0.8333, 0.5, 0.4355], ["Ga", 0.0, 0.8333, 0.4355], ["Ga", 1.0, 0.3333, 0.4355], ["N", 0.0, 0.5, 0.4218], ["N", 0.1667, 0.8333, 0.4218], ["N", 0.0, 0.0, 0.4218], ["N", 0.1667, 0.3333, 0.4218], ["N", 0.3333, 0.6667, 0.4218], ["N", 0.3333, 0.1667, 0.4218], ["N", 0.5, 0.5, 0.4218], ["N", 0.6667, 0.8333, 0.4218], ["N", 0.5, 0.0, 0.4218], ["N", 0.6667, 0.3333, 0.4218], ["N", 0.8333, 0.6667, 0.4218], ["N", 0.8333, 0.1667, 0.4218], ["Ga", 0.0, 0.5, 0.3797], ["Ga", 0.1667, 0.8333, 0.3797], ["Ga", 0.0, 0.0, 0.3797], ["Ga", 0.1667, 0.3333, 0.3797], ["Ga", 0.3333, 0.6667, 0.3797], ["Ga", 0.3333, 0.1667, 0.3797], ["Ga", 0.5, 0.5, 0.3797], ["Ga", 0.6667, 0.8333, 0.3797], ["Ga", 0.5, 0.0, 0.3797], ["Ga", 0.6667, 0.3333, 0.3797], ["Ga", 0.8333, 0.6667, 0.3797], ["Ga", 0.8333, 0.1667, 0.3797], ["N", 0.1667, 0.6667, 0.366], ["N", 0.3333, 1.0, 0.366], ["N", 0.1667, 0.1667, 0.366], ["N", 0.3333, 0.5, 0.366], ["N", 0.5, 0.8333, 0.366], ["N", 0.5, 0.3333, 0.366], ["N", 0.6667, 0.6667, 0.366], ["N", 0.8333, 1.0, 0.366], ["N", 0.6667, 0.1667, 0.366], ["N", 0.8333, 0.5, 0.366], ["N", 0.0, 0.8333, 0.366], ["N", 1.0, 0.3333, 0.366], ["H", 0.3333, 1.0, 0.3441], ["H", 0.1667, 0.1667, 0.3441], ["H", 0.3333, 0.5, 0.3441], ["H", 0.5, 0.8333, 0.3441], ["H", 0.6667, 0.6667, 0.3441], ["H", 0.6667, 0.1667, 0.3441], ["H", 0.8333, 0.5, 0.3441], ["H", 0.0, 0.8333, 0.3441], ["H", 1.0, 0.3333, 0.3441], ["Ga", 0.9925, 0.4964, 0.9987], ["Ga", 0.1657, 0.8262, 0.0021], ["Ga", 0.9988, 0.997, 0.9994], ["Ga", 0.1723, 0.3508, 0.0006], ["Ga", 0.3442, 0.674, 0.0003], ["Ga", 0.321, 0.1595, 0.0003], ["Ga", 0.507, 0.4942, 0.0004], ["Ga", 0.6651, 0.839, 0.0003], ["Ga", 0.4981, 0.0111, 0.9982], ["Ga", 0.6704, 0.3321, 0.9984], ["Ga", 0.833, 0.6712, 0.0005], ["Ga", 0.8438, 0.1648, 0.9984], ["N", 0.167, 0.6572, 0.0135], ["N", 0.3287, 0.9986, 0.0144], ["N", 0.1613, 0.1728, 0.0129], ["N", 0.3455, 0.5076, 0.014], ["N", 0.5014, 0.8442, 0.0138], ["N", 0.4987, 0.3225, 0.0133], ["N", 0.6654, 0.6694, 0.0136], ["N", 0.8359, 0.9986, 0.0142], ["N", 0.6748, 0.1687, 0.0122], ["N", 0.8311, 0.5022, 0.0132], ["N", 0.0014, 0.8339, 0.0143], ["N", 0.0005, 0.3376, 0.014], ["Ga", 0.1664, 0.6641, 0.0556], ["Ga", 0.3335, 0.0, 0.0559], ["Ga", 0.1654, 0.1674, 0.0553], ["Ga", 0.3353, 0.5013, 0.0558], ["Ga", 0.5003, 0.8354, 0.0555], ["Ga", 0.5001, 0.3313, 0.0555], ["Ga", 0.6663, 0.6673, 0.0556], ["Ga", 0.8339, 0.0002, 0.0557], ["Ga", 0.6681, 0.1668, 0.0547], ["Ga", 0.833, 0.5, 0.0554], ["Ga", 0.9999, 0.8338, 0.056], ["Ga", 0.9996, 0.3338, 0.0556], ["N", 0.0, 0.5, 0.0696], ["N", 0.1667, 0.8333, 0.0696], ["N", 0.0, 0.0, 0.0696], ["N", 0.1667, 0.3333, 0.0696], ["N", 0.3333, 0.6667, 0.0696], ["N", 0.3333, 0.1667, 0.0696], ["N", 0.5, 0.5, 0.0696], ["N", 0.6667, 0.8333, 0.0696], ["N", 0.5, 0.0, 0.0696], ["N", 0.6667, 0.3333, 0.0696], ["N", 0.8333, 0.6667, 0.0696], ["N", 0.8333, 0.1667, 0.0696], ["Ga", 0.0, 0.5, 0.1116], ["Ga", 0.1667, 0.8333, 0.1116], ["Ga", 0.0, 0.0, 0.1116], ["Ga", 0.1667, 0.3333, 0.1116], ["Ga", 0.3333, 0.6667, 0.1116], ["Ga", 0.3333, 0.1667, 0.1116], ["Ga", 0.5, 0.5, 0.1116], ["Ga", 0.6667, 0.8333, 0.1116], ["Ga", 0.5, 0.0, 0.1116], ["Ga", 0.6667, 0.3333, 0.1116], ["Ga", 0.8333, 0.6667, 0.1116], ["Ga", 0.8333, 0.1667, 0.1116], ["N", 0.1667, 0.6667, 0.1254], ["N", 0.3333, 1.0, 0.1254], ["N", 0.1667, 0.1667, 0.1254], ["N", 0.3333, 0.5, 0.1254], ["N", 0.5, 0.8333, 0.1254], ["N", 0.5, 0.3333, 0.1254], ["N", 0.6667, 0.6667, 0.1254], ["N", 0.8333, 1.0, 0.1254], ["N", 0.6667, 0.1667, 0.1254], ["N", 0.8333, 0.5, 0.1254], ["N", 0.0, 0.8333, 0.1254], ["N", 1.0, 0.3333, 0.1254], ["Ga", 0.1667, 0.6667, 0.1675], ["Ga", 0.3333, 1.0, 0.1675], ["Ga", 0.1667, 0.1667, 0.1675], ["Ga", 0.3333, 0.5, 0.1675], ["Ga", 0.5, 0.8333, 0.1675], ["Ga", 0.5, 0.3333, 0.1675], ["Ga", 0.6667, 0.6667, 0.1675], ["Ga", 0.8333, 1.0, 0.1675], ["Ga", 0.6667, 0.1667, 0.1675], ["Ga", 0.8333, 0.5, 0.1675], ["Ga", 0.0, 0.8333, 0.1675], ["Ga", 1.0, 0.3333, 0.1675], ["N", 0.0, 0.5, 0.1812], ["N", 0.1667, 0.8333, 0.1812], ["N", 0.0, 0.0, 0.1812], ["N", 0.1667, 0.3333, 0.1812], ["N", 0.3333, 0.6667, 0.1812], ["N", 0.3333, 0.1667, 0.1812], ["N", 0.5, 0.5, 0.1812], ["N", 0.6667, 0.8333, 0.1812], ["N", 0.5, 0.0, 0.1812], ["N", 0.6667, 0.3333, 0.1812], ["N", 0.8333, 0.6667, 0.1812], ["N", 0.8333, 0.1667, 0.1812], ["Ga", 0.0, 0.5, 0.2233], ["Ga", 0.1667, 0.8333, 0.2233], ["Ga", 0.0, 0.0, 0.2233], ["Ga", 0.1667, 0.3333, 0.2233], ["Ga", 0.3333, 0.6667, 0.2233], ["Ga", 0.3333, 0.1667, 0.2233], ["Ga", 0.5, 0.5, 0.2233], ["Ga", 0.6667, 0.8333, 0.2233], ["Ga", 0.5, 0.0, 0.2233], ["Ga", 0.6667, 0.3333, 0.2233], ["Ga", 0.8333, 0.6667, 0.2233], ["Ga", 0.8333, 0.1667, 0.2233], ["N", 0.1667, 0.6667, 0.237], ["N", 0.3333, 1.0, 0.237], ["N", 0.1667, 0.1667, 0.237], ["N", 0.3333, 0.5, 0.237], ["N", 0.5, 0.8333, 0.237], ["N", 0.5, 0.3333, 0.237], ["N", 0.6667, 0.6667, 0.237], ["N", 0.8333, 1.0, 0.237], ["N", 0.6667, 0.1667, 0.237], ["N", 0.8333, 0.5, 0.237], ["N", 0.0, 0.8333, 0.237], ["N", 1.0, 0.3333, 0.237], ["H", 0.3333, 1.0, 0.2589], ["H", 0.1667, 0.1667, 0.2589], ["H", 0.3333, 0.5, 0.2589], ["H", 0.5, 0.8333, 0.2589], ["H", 0.6667, 0.6667, 0.2589], ["H", 0.6667, 0.1667, 0.2589], ["H", 0.8333, 0.5, 0.2589], ["H", 0.0, 0.8333, 0.2589], ["H", 1.0, 0.3333, 0.2589], ["O", 0.5226, 0.6107, 0.7635], ["O", 0.7055, 0.4662, 0.7601], ["Dy", 0.2152, 0.126, 0.7299], ["O", 0.3864, 0.3446, 0.7928], ["Dy", 0.0626, 0.3583, 0.8741], ["O", 0.4821, 0.7335, 0.6926], ["O", 0.5828, 0.682, 0.9083], ["Dy", 0.7601, 0.0627, 0.8783], ["O", 0.9251, 0.2717, 0.7029], ["O", 0.6825, 0.1538, 0.7706], ["Dy", 0.8014, 0.8218, 0.9356], ["O", 0.387, 0.9778, 0.792], ["O", 0.9616, 0.4839, 0.9572], ["O", 0.7339, 0.6817, 0.8169], ["Dy", 0.1356, 0.2463, 0.8065], ["O", 0.1747, 0.3316, 0.6452], ["O", 0.6347, 0.5701, 0.7091], ["Mg", 0.7983, 0.5544, 0.7234], ["O", 0.8151, 0.9006, 0.8651], ["Dy", 0.6266, 0.7558, 0.7256], ["Dy", 0.4519, 0.0036, 0.7424], ["O", 0.2346, 0.356, 0.8476], ["O", 0.0341, 0.8198, 0.8462], ["Mg", 0.1389, 0.5619, 0.7963], ["Dy", 0.8067, 0.2173, 0.8123], ["O", 0.0103, 0.1533, 0.8985], ["Dy", 0.729, 0.3598, 0.8693], ["O", 0.8335, 0.2728, 0.8986], ["O", 0.9651, 0.6916, 0.7022], ["Dy", 0.1094, 0.39, 0.7354], ["O", 0.3463, 0.6451, 0.8051], ["O", 0.1953, 0.4028, 0.9617], ["O", 0.7427, 0.3945, 0.6941], ["O", 0.0242, 0.3551, 0.7919], ["Dy", 0.1084, 0.7226, 0.7409], ["O", 0.6881, 0.3362, 0.9574], ["O", 0.8225, 0.6773, 0.961], ["Dy", 0.3431, 0.5165, 0.6742], ["O", 0.5325, 0.2437, 0.8937], ["O", 0.1202, 0.9282, 0.7594], ["Dy", 0.6864, 0.1918, 0.6651], ["O", 0.0998, 0.1874, 0.7583], ["O", 0.617, 0.3152, 0.6404], ["O", 0.3331, 0.3285, 0.9158], ["Dy", 0.4055, 0.5274, 0.9359], ["O", 0.3328, 0.1175, 0.8371], ["Dy", 0.171, 0.6229, 0.9407], ["O", 0.0734, 0.041, 0.6953], ["O", 0.9468, 0.4904, 0.7353], ["Dy", 0.4847, 0.8712, 0.8166], ["O", 0.926, 0.4373, 0.6412], ["Dy", 0.043, 0.0009, 0.8701], ["Mg", 0.9796, 0.9841, 0.7667], ["Dy", 0.4853, 0.2123, 0.8003], ["O", 0.4875, 0.0385, 0.9592], ["O", 0.5156, 0.4573, 0.9619], ["O", 0.6667, 0.8653, 0.9612], ["Dy", 0.4749, 0.2537, 0.9387], ["O", 0.9346, 0.1863, 0.8438], ["O", 0.1804, 0.534, 0.6972], ["Dy", 0.6925, 0.6679, 0.8706], ["O", 0.3751, 0.6993, 0.9595], ["O", 0.7171, 0.9778, 0.8074], ["O", 0.4323, 0.1936, 0.7495], ["Dy", 0.1046, 0.1997, 0.9406], ["O", 0.3357, 0.8295, 0.8511], ["O", 0.5106, 0.0027, 0.6443], ["O", 0.247, 0.0632, 0.8947], ["O", 0.5404, 0.9326, 0.9008], ["Dy", 0.3674, 0.2907, 0.8711], ["O", 0.1848, 0.838, 0.6454], ["Dy", 0.1571, 0.93, 0.9339], ["O", 0.6022, 0.0972, 0.7072], ["Mg", 0.8292, 0.2846, 0.941], ["O", 0.2025, 0.5963, 0.7554], ["O", 0.1532, 0.7862, 0.9642], ["O", 0.0506, 0.6815, 0.7913], ["Mg", 0.7088, 0.9898, 0.7666], ["O", 0.0197, 0.0096, 0.8096], ["Dy", 0.37, 0.8328, 0.673], ["O", 0.7105, 0.3545, 0.8188], ["Dy", 0.9849, 0.5029, 0.684], ["O", 0.2107, 0.782, 0.9073], ["Dy", 0.0261, 0.8567, 0.6688], ["O", 0.2764, 0.1345, 0.9608], ["O", 0.497, 0.5063, 0.6432], ["Dy", 0.4113, 0.023, 0.8757], ["O", 0.2983, 0.3605, 0.7165], ["Dy", 0.8215, 0.5613, 0.7992], ["O", 0.3205, 0.6591, 0.6431], ["O", 0.9967, 0.9801, 0.9588], ["Dy", 0.4049, 0.724, 0.8817], ["Dy", 0.0301, 0.6858, 0.878], ["O", 0.9916, 0.9979, 0.641], ["O", 0.2343, 0.534, 0.9032], ["Dy", 0.4893, 0.5559, 0.8144], ["Dy", 0.4898, 0.4195, 0.745], ["O", 0.5568, 0.4593, 0.8526], ["Mg", 0.3885, 0.6716, 0.7646], ["O", 0.5366, 0.7226, 0.8481], ["O", 0.6274, 0.1102, 0.8493], ["Mg", 0.8112, 0.525, 0.9403], ["O", 0.8058, 0.5536, 0.8966], ["O", 0.8423, 0.682, 0.6433], ["O", 0.2815, 0.876, 0.7133], ["O", 0.9718, 0.486, 0.8562], ["Dy", 0.1648, 0.9073, 0.8075], ["Dy", 0.7612, 0.2824, 0.7323], ["Mg", 0.5235, 0.897, 0.9434], ["O", 0.5227, 0.857, 0.7552], ["O", 0.8256, 0.1351, 0.6429], ["O", 0.8091, 0.9165, 0.7468], ["Dy", 0.0058, 0.1662, 0.6692], ["Dy", 0.6709, 0.5068, 0.6645], ["O", 0.9721, 0.8421, 0.9047], ["Mg", 0.8155, 0.8883, 0.8223], ["O", 0.8969, 0.1783, 0.9603]]}, "definitions": "The barrier for holes is the channel's valence edge less the insulator's, and that for electrons is the insulator's conduction edge less the channel's. By our own rule, the glass's valence edge passes over one filled level for every 20 anions, which in oxides usually puts it 0.2 to 0.7 eV under the highest, and with nitrogen can put it further. Its conduction edge passes over up to as many empty levels that are spread over fewer than ten atoms.", "notes_on_the_results": {"known_limit": "Against 12 measured cases on GaN and SiC, ten of this method's conduction edges were within about 0.8 eV, as often high as low. MgO's was about 3 eV too low, and that of an oxide of Al and Ti 1.5 eV too high. So a change in the barrier for electrons between insulators was no better than predicting none. Where our DFT code holds a lanthanide's 4f shell in the core, it uses pslibrary's PAW files with an added f projector. That projector was set by agreement with VASP, so a repeat in VASP isn't wholly independent. "}, "run_times": ["r²SCAN and HSE06 on the channel's crystal in our DFT code (4 atoms): 11 s on 16 vCPUs (Intel Xeon).", "melt, quench and vibrations of the glass with PET-MAD, 6 runs (96 atoms): 2,315 to 2,962 s each on 4 vCPUs (AMD EPYC).", "r²SCAN relaxation of the glass in our DFT code, 6 runs (96 atoms): 80 to 726 s each on 16 vCPUs (AMD EPYC, Intel Xeon).", "levels of the glass in our DFT code, once with HSE06 and twice with dielectric-dependent PBE0, 6 runs (96 atoms): 178 to 301 s each on 16 vCPUs (AMD EPYC, Intel Xeon).", "melt and quench of the insulator on the channel with PET-MAD, 10 runs (285 atoms): 971 to 2,263 s each on 16 vCPUs (AMD EPYC, Intel Xeon).", "r²SCAN relaxation of the stack in our DFT code, 10 runs (375 atoms): 327 to 1,827 s each on 16 vCPUs (AMD EPYC, Intel Xeon)."]}